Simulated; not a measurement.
{"material": "amorphous Ca₀.₆Ti₀.₄O₁.₄ on GaN", "family": "amorphous insulators on GaN and silicon carbide", "design": {"channel": "GaN", "host": "Ca", "guest": "Ti", "share": 0.4, "nitrogen": 0}, "what": "one periodic stack of amorphous Ca₀.₆Ti₀.₄O₁.₄ and GaN(0001), with two interfaces", "formula": "Ca28Ga120Ti19H18N120O75", "method": "Quenched from the melt with the learned potential PET-MAD, and partly relaxed in r²SCAN with the channel's inner planes held. The barriers use this stack's line-up, HSE06 edges for the channel, and dielectric-dependent PBE0 edges for the vibrating glass. The channel is two mirrored halves, whose backs are capped with hydrogen and face each other across a gap.", "check_against_measurements": {"summary": "Barriers for holes were compared with 18 photoemission values from three groups, mostly of simple oxides on GaN. A change of insulator within one group's values was 0.63 eV off, against 1.03 eV for predicting no change, but among the metal oxides alone it was hardly better than predicting no change. Barriers for electrons failed the same check (1.6 eV off, no better than no change), and oxynitrides, the interface's own dipole and the other properties are unchecked.", "properties": {"barrier for holes": {"bar": "missed, with an error in a change of 0.63 eV, where 0.5 was allowed and predicting no change gives 1.03", "least_change_taken_as_resolved": "0.65 eV"}}, "failed": {"barrier for electrons": "an error in a change of 1.63 eV, against a bar of 0.50 and 1.60 for predicting no change"}}, "known_limit": "Against 12 measured cases on GaN and SiC, ten of this method's conduction edges were within about 0.8 eV, as often high as low. MgO's was about 3 eV too low, and that of an oxide of Al and Ti 1.5 eV too high. So a change in the barrier for electrons between insulators was no better than predicting none.", "caveats": ["By our own rule, a cell is partly crystallised if its cations' strongest Bragg peak is over half a perfect crystal's. Glassy ones have 0.15 to 0.4 of it, and some lie between.", "The hybrid's gaps of these glasses can miss those of real films by about 2 eV either way. Silica's is 9.9 eV against a measured 8.9 (Afanas'ev and Stesmans, 2000), and MgO's barriers on GaN are 2.3 eV for holes and 0.1 for electrons, against a measured 1.2 and 2.8 (Supardan and colleagues, 2019)."], "quench_ps": 13.8, "partly_crystallised": false, "strongest_bragg_peak_of_the_cations": 0.25, "barriers_ev": {"electrons": 1.767, "holes": 1.037}, "r2scan_gap_at_one_k_point_ev": 2.365, "largest_force_left_ev_angstrom": 0.166, "structure_from_learned_potential": {"lattice_angstrom": [[9.567, 5.524, 0.0], [-9.567, 5.524, 0.0], [0.0, 0.0, 49.468]], "sites_fractional": [["Ga", 0.0002, 0.4974, 0.5688], ["Ga", 0.1603, 0.8271, 0.5682], ["Ga", 0.0001, 0.9967, 0.5676], ["Ga", 0.1689, 0.33, 0.5665], ["Ga", 0.3341, 0.6648, 0.567], ["Ga", 0.3339, 0.1635, 0.568], ["Ga", 0.501, 0.4971, 0.5673], ["Ga", 0.6681, 0.8294, 0.5645], ["Ga", 0.5003, 0.9981, 0.5666], ["Ga", 0.6695, 0.3296, 0.5672], ["Ga", 0.83, 0.6587, 0.5662], ["Ga", 0.8353, 0.1615, 0.5679], ["N", 0.1657, 0.662, 0.5548], ["N", 0.3313, 0.9952, 0.5549], ["N", 0.1669, 0.1615, 0.554], ["N", 0.3353, 0.499, 0.5544], ["N", 0.5002, 0.8315, 0.5535], ["N", 0.5018, 0.3295, 0.5544], ["N", 0.6644, 0.6614, 0.5531], ["N", 0.835, 0.9983, 0.5539], ["N", 0.6696, 0.1636, 0.5546], ["N", 0.8356, 0.495, 0.5539], ["N", 0.9949, 0.8289, 0.5541], ["N", 0.0009, 0.3308, 0.555], ["Ga", 0.1662, 0.6659, 0.5152], ["Ga", 0.3327, 0.9994, 0.5152], ["Ga", 0.1668, 0.1656, 0.5148], ["Ga", 0.334, 0.5002, 0.5148], ["Ga", 0.4996, 0.8331, 0.5144], ["Ga", 0.5002, 0.3327, 0.515], ["Ga", 0.6662, 0.6654, 0.5142], ["Ga", 0.8343, 0.0006, 0.5146], ["Ga", 0.6674, 0.1664, 0.5149], ["Ga", 0.834, 0.4992, 0.5147], ["Ga", 0.9994, 0.833, 0.5149], ["Ga", 0.0001, 0.3334, 0.5153], ["N", 0.0, 0.5, 0.5018], ["N", 0.1667, 0.8333, 0.5018], ["N", 0.0, 0.0, 0.5018], ["N", 0.1667, 0.3333, 0.5018], ["N", 0.3333, 0.6667, 0.5018], ["N", 0.3333, 0.1667, 0.5018], ["N", 0.5, 0.5, 0.5018], ["N", 0.6667, 0.8333, 0.5018], ["N", 0.5, 0.0, 0.5018], ["N", 0.6667, 0.3333, 0.5018], ["N", 0.8333, 0.6667, 0.5018], ["N", 0.8333, 0.1667, 0.5018], ["Ga", 0.0, 0.5, 0.4622], ["Ga", 0.1667, 0.8333, 0.4622], ["Ga", 0.0, 0.0, 0.4622], ["Ga", 0.1667, 0.3333, 0.4622], ["Ga", 0.3333, 0.6667, 0.4622], ["Ga", 0.3333, 0.1667, 0.4622], ["Ga", 0.5, 0.5, 0.4622], ["Ga", 0.6667, 0.8333, 0.4622], ["Ga", 0.5, 0.0, 0.4622], ["Ga", 0.6667, 0.3333, 0.4622], ["Ga", 0.8333, 0.6667, 0.4622], ["Ga", 0.8333, 0.1667, 0.4622], ["N", 0.1667, 0.6667, 0.4492], ["N", 0.3333, 1.0, 0.4492], ["N", 0.1667, 0.1667, 0.4492], ["N", 0.3333, 0.5, 0.4492], ["N", 0.5, 0.8333, 0.4492], ["N", 0.5, 0.3333, 0.4492], ["N", 0.6667, 0.6667, 0.4492], ["N", 0.8333, 1.0, 0.4492], ["N", 0.6667, 0.1667, 0.4492], ["N", 0.8333, 0.5, 0.4492], ["N", 0.0, 0.8333, 0.4492], ["N", 1.0, 0.3333, 0.4492], ["Ga", 0.1667, 0.6667, 0.4097], ["Ga", 0.3333, 1.0, 0.4097], ["Ga", 0.1667, 0.1667, 0.4097], ["Ga", 0.3333, 0.5, 0.4097], ["Ga", 0.5, 0.8333, 0.4097], ["Ga", 0.5, 0.3333, 0.4097], ["Ga", 0.6667, 0.6667, 0.4097], ["Ga", 0.8333, 1.0, 0.4097], ["Ga", 0.6667, 0.1667, 0.4097], ["Ga", 0.8333, 0.5, 0.4097], ["Ga", 0.0, 0.8333, 0.4097], ["Ga", 1.0, 0.3333, 0.4097], ["N", 0.0, 0.5, 0.3967], ["N", 0.1667, 0.8333, 0.3967], ["N", 0.0, 0.0, 0.3967], ["N", 0.1667, 0.3333, 0.3967], ["N", 0.3333, 0.6667, 0.3967], ["N", 0.3333, 0.1667, 0.3967], ["N", 0.5, 0.5, 0.3967], ["N", 0.6667, 0.8333, 0.3967], ["N", 0.5, 0.0, 0.3967], ["N", 0.6667, 0.3333, 0.3967], ["N", 0.8333, 0.6667, 0.3967], ["N", 0.8333, 0.1667, 0.3967], ["Ga", 0.0, 0.5, 0.3572], ["Ga", 0.1667, 0.8333, 0.3572], ["Ga", 0.0, 0.0, 0.3572], ["Ga", 0.1667, 0.3333, 0.3572], ["Ga", 0.3333, 0.6667, 0.3572], ["Ga", 0.3333, 0.1667, 0.3572], ["Ga", 0.5, 0.5, 0.3572], ["Ga", 0.6667, 0.8333, 0.3572], ["Ga", 0.5, 0.0, 0.3572], ["Ga", 0.6667, 0.3333, 0.3572], ["Ga", 0.8333, 0.6667, 0.3572], ["Ga", 0.8333, 0.1667, 0.3572], ["N", 0.1667, 0.6667, 0.3442], ["N", 0.3333, 1.0, 0.3442], ["N", 0.1667, 0.1667, 0.3442], ["N", 0.3333, 0.5, 0.3442], ["N", 0.5, 0.8333, 0.3442], ["N", 0.5, 0.3333, 0.3442], ["N", 0.6667, 0.6667, 0.3442], ["N", 0.8333, 1.0, 0.3442], ["N", 0.6667, 0.1667, 0.3442], ["N", 0.8333, 0.5, 0.3442], ["N", 0.0, 0.8333, 0.3442], ["N", 1.0, 0.3333, 0.3442], ["H", 0.3333, 1.0, 0.3236], ["H", 0.1667, 0.1667, 0.3236], ["H", 0.3333, 0.5, 0.3236], ["H", 0.5, 0.8333, 0.3236], ["H", 0.6667, 0.6667, 0.3236], ["H", 0.6667, 0.1667, 0.3236], ["H", 0.8333, 0.5, 0.3236], ["H", 0.0, 0.8333, 0.3236], ["H", 1.0, 0.3333, 0.3236], ["Ga", 0.0056, 0.5085, 0.0023], ["Ga", 0.1697, 0.8387, 0.9973], ["Ga", 0.003, 0.005, 0.9967], ["Ga", 0.1712, 0.3377, 0.0017], ["Ga", 0.3368, 0.6727, 0.9998], ["Ga", 0.3349, 0.17, 0.0014], ["Ga", 0.4995, 0.5054, 0.0005], ["Ga", 0.6672, 0.8394, 0.9978], ["Ga", 0.4997, 0.0016, 0.9988], ["Ga", 0.6684, 0.3351, 0.0003], ["Ga", 0.8361, 0.6719, 0.0067], ["Ga", 0.8364, 0.171, 0.998], ["N", 0.171, 0.6749, 0.0133], ["N", 0.3351, 0.0031, 0.0128], ["N", 0.1669, 0.1686, 0.013], ["N", 0.3362, 0.5058, 0.0138], ["N", 0.5039, 0.8383, 0.0132], ["N", 0.5035, 0.3397, 0.0134], ["N", 0.6681, 0.6725, 0.0123], ["N", 0.8355, 0.004, 0.0113], ["N", 0.6695, 0.1691, 0.012], ["N", 0.834, 0.503, 0.0134], ["N", 0.0028, 0.8391, 0.0126], ["N", 0.0005, 0.3364, 0.0132], ["Ga", 0.1684, 0.6689, 0.0524], ["Ga", 0.3339, 0.9998, 0.0521], ["Ga", 0.1662, 0.1664, 0.0524], ["Ga", 0.3335, 0.5011, 0.0528], ["Ga", 0.5008, 0.8343, 0.0521], ["Ga", 0.5002, 0.334, 0.0526], ["Ga", 0.6651, 0.6679, 0.0529], ["Ga", 0.8339, 0.0007, 0.0512], ["Ga", 0.6671, 0.1659, 0.0518], ["Ga", 0.8332, 0.4988, 0.0535], ["Ga", 0.0033, 0.8368, 0.0526], ["Ga", 0.9995, 0.3326, 0.0525], ["N", 0.0, 0.5, 0.0654], ["N", 0.1667, 0.8333, 0.0654], ["N", 0.0, 0.0, 0.0654], ["N", 0.1667, 0.3333, 0.0654], ["N", 0.3333, 0.6667, 0.0654], ["N", 0.3333, 0.1667, 0.0654], ["N", 0.5, 0.5, 0.0654], ["N", 0.6667, 0.8333, 0.0654], ["N", 0.5, 0.0, 0.0654], ["N", 0.6667, 0.3333, 0.0654], ["N", 0.8333, 0.6667, 0.0654], ["N", 0.8333, 0.1667, 0.0654], ["Ga", 0.0, 0.5, 0.105], ["Ga", 0.1667, 0.8333, 0.105], ["Ga", 0.0, 0.0, 0.105], ["Ga", 0.1667, 0.3333, 0.105], ["Ga", 0.3333, 0.6667, 0.105], ["Ga", 0.3333, 0.1667, 0.105], ["Ga", 0.5, 0.5, 0.105], ["Ga", 0.6667, 0.8333, 0.105], ["Ga", 0.5, 0.0, 0.105], ["Ga", 0.6667, 0.3333, 0.105], ["Ga", 0.8333, 0.6667, 0.105], ["Ga", 0.8333, 0.1667, 0.105], ["N", 0.1667, 0.6667, 0.1179], ["N", 0.3333, 1.0, 0.1179], ["N", 0.1667, 0.1667, 0.1179], ["N", 0.3333, 0.5, 0.1179], ["N", 0.5, 0.8333, 0.1179], ["N", 0.5, 0.3333, 0.1179], ["N", 0.6667, 0.6667, 0.1179], ["N", 0.8333, 1.0, 0.1179], ["N", 0.6667, 0.1667, 0.1179], ["N", 0.8333, 0.5, 0.1179], ["N", 0.0, 0.8333, 0.1179], ["N", 1.0, 0.3333, 0.1179], ["Ga", 0.1667, 0.6667, 0.1575], ["Ga", 0.3333, 1.0, 0.1575], ["Ga", 0.1667, 0.1667, 0.1575], ["Ga", 0.3333, 0.5, 0.1575], ["Ga", 0.5, 0.8333, 0.1575], ["Ga", 0.5, 0.3333, 0.1575], ["Ga", 0.6667, 0.6667, 0.1575], ["Ga", 0.8333, 1.0, 0.1575], ["Ga", 0.6667, 0.1667, 0.1575], ["Ga", 0.8333, 0.5, 0.1575], ["Ga", 0.0, 0.8333, 0.1575], ["Ga", 1.0, 0.3333, 0.1575], ["N", 0.0, 0.5, 0.1704], ["N", 0.1667, 0.8333, 0.1704], ["N", 0.0, 0.0, 0.1704], ["N", 0.1667, 0.3333, 0.1704], ["N", 0.3333, 0.6667, 0.1704], ["N", 0.3333, 0.1667, 0.1704], ["N", 0.5, 0.5, 0.1704], ["N", 0.6667, 0.8333, 0.1704], ["N", 0.5, 0.0, 0.1704], ["N", 0.6667, 0.3333, 0.1704], ["N", 0.8333, 0.6667, 0.1704], ["N", 0.8333, 0.1667, 0.1704], ["Ga", 0.0, 0.5, 0.21], ["Ga", 0.1667, 0.8333, 0.21], ["Ga", 0.0, 0.0, 0.21], ["Ga", 0.1667, 0.3333, 0.21], ["Ga", 0.3333, 0.6667, 0.21], ["Ga", 0.3333, 0.1667, 0.21], ["Ga", 0.5, 0.5, 0.21], ["Ga", 0.6667, 0.8333, 0.21], ["Ga", 0.5, 0.0, 0.21], ["Ga", 0.6667, 0.3333, 0.21], ["Ga", 0.8333, 0.6667, 0.21], ["Ga", 0.8333, 0.1667, 0.21], ["N", 0.1667, 0.6667, 0.2229], ["N", 0.3333, 1.0, 0.2229], ["N", 0.1667, 0.1667, 0.2229], ["N", 0.3333, 0.5, 0.2229], ["N", 0.5, 0.8333, 0.2229], ["N", 0.5, 0.3333, 0.2229], ["N", 0.6667, 0.6667, 0.2229], ["N", 0.8333, 1.0, 0.2229], ["N", 0.6667, 0.1667, 0.2229], ["N", 0.8333, 0.5, 0.2229], ["N", 0.0, 0.8333, 0.2229], ["N", 1.0, 0.3333, 0.2229], ["H", 0.3333, 1.0, 0.2436], ["H", 0.1667, 0.1667, 0.2436], ["H", 0.3333, 0.5, 0.2436], ["H", 0.5, 0.8333, 0.2436], ["H", 0.6667, 0.6667, 0.2436], ["H", 0.6667, 0.1667, 0.2436], ["H", 0.8333, 0.5, 0.2436], ["H", 0.0, 0.8333, 0.2436], ["H", 1.0, 0.3333, 0.2436], ["O", 0.1193, 0.013, 0.6915], ["Ti", 0.3559, 0.5178, 0.7858], ["Ca", 0.4825, 0.3047, 0.75], ["Ca", 0.9859, 0.36, 0.8224], ["O", 0.3519, 0.1931, 0.9643], ["O", 0.3537, 0.689, 0.6045], ["O", 0.6166, 0.2642, 0.7878], ["O", 0.1071, 0.5525, 0.6689], ["Ti", 0.6499, 0.4617, 0.6227], ["Ca", 0.8506, 0.0075, 0.9336], ["O", 0.6838, 0.3254, 0.6053], ["O", 0.0295, 0.9661, 0.7887], ["O", 0.9046, 0.2103, 0.786], ["O", 0.7663, 0.3082, 0.653], ["Ti", 0.9952, 0.1246, 0.6319], ["Ti", 0.7132, 0.1649, 0.784], ["O", 0.0107, 0.5131, 0.9651], ["O", 0.3373, 0.8231, 0.7222], ["Ti", 0.0647, 0.1685, 0.8731], ["O", 0.2981, 0.9862, 0.8554], ["Ca", 0.3746, 0.1927, 0.8795], ["O", 0.0577, 0.7476, 0.7557], ["Ca", 0.1461, 0.212, 0.7975], ["O", 0.174, 0.3655, 0.9648], ["O", 0.6595, 0.8406, 0.9604], ["O", 0.8542, 0.1647, 0.6063], ["Ti", 0.2975, 0.4387, 0.725], ["O", 0.6381, 0.698, 0.698], ["O", 0.3842, 0.0197, 0.9067], ["O", 0.1905, 0.3187, 0.6028], ["O", 0.7015, 0.1265, 0.7488], ["O", 0.2679, 0.9495, 0.7948], ["O", 0.1218, 0.3059, 0.7015], ["Ca", 0.1873, 0.6912, 0.6302], ["O", 0.3193, 0.5634, 0.7002], ["Ti", 0.1468, 0.9307, 0.7686], ["O", 0.7806, 0.6152, 0.6018], ["Ca", 0.481, 0.7883, 0.6944], ["Ca", 0.4842, 0.9003, 0.7563], ["O", 0.6923, 0.5121, 0.7326], ["Ca", 0.711, 0.0494, 0.8733], ["O", 0.1252, 0.8069, 0.6038], ["Ca", 0.8053, 0.7908, 0.6281], ["O", 0.5191, 0.9948, 0.604], ["O", 0.5402, 0.8443, 0.6517], ["O", 0.1638, 0.848, 0.9613], ["Ca", 0.1781, 0.9842, 0.6299], ["O", 0.2329, 0.0747, 0.7437], ["Ca", 0.1804, 0.6338, 0.7459], ["O", 0.4597, 0.5331, 0.7472], ["O", 0.5906, 0.9875, 0.7969], ["O", 0.7493, 0.276, 0.8885], ["Ca", 0.1123, 0.9247, 0.8308], ["O", 0.6254, 0.8242, 0.7433], ["O", 0.1702, 0.1744, 0.6452], ["Ca", 0.3428, 0.5266, 0.9338], ["Ca", 0.0257, 0.4927, 0.8815], ["Ca", 0.8817, 0.8834, 0.6971], ["O", 0.8309, 0.7716, 0.7438], ["Ca", 0.8806, 0.5035, 0.6785], ["O", 0.3394, 0.1671, 0.6054], ["Ca", 0.4719, 0.7769, 0.8188], ["O", 0.8891, 0.4803, 0.8452], ["O", 0.6566, 0.337, 0.9631], ["O", 0.1866, 0.1832, 0.8995], ["O", 0.5111, 0.6025, 0.8082], ["O", 0.3539, 0.6885, 0.9634], ["Ca", 0.5623, 0.426, 0.8102], ["Ca", 0.1876, 0.7015, 0.9356], ["Ca", 0.2027, 0.862, 0.6947], ["O", 0.9423, 0.4933, 0.7284], ["O", 0.7262, 0.5691, 0.6532], ["Ca", 0.1947, 0.0326, 0.9364], ["O", 0.5501, 0.2997, 0.847], ["Ti", 0.8921, 0.6313, 0.7331], ["O", 0.6631, 0.8227, 0.602], ["O", 0.5038, 0.326, 0.9161], ["O", 0.8922, 0.9869, 0.6548], ["Ti", 0.1553, 0.14, 0.7152], ["O", 0.6512, 0.9943, 0.9177], ["O", 0.9801, 0.0777, 0.7302], ["O", 0.3497, 0.3076, 0.7136], ["O", 0.4832, 0.8975, 0.8574], ["O", 0.7344, 0.1934, 0.8346], ["O", 0.9888, 0.9943, 0.6053], ["Ti", 0.8767, 0.3207, 0.6254], ["Ti", 0.0246, 0.3698, 0.9509], ["Ti", 0.3227, 0.3176, 0.6249], ["O", 0.4974, 0.5019, 0.9627], ["Ti", 0.5203, 0.8381, 0.617], ["O", 0.3197, 0.4505, 0.6524], ["Ca", 0.4726, 0.0761, 0.8231], ["O", 0.3714, 0.3381, 0.7854], ["O", 0.5026, 0.9948, 0.9616], ["Ca", 0.9461, 0.2766, 0.736], ["Ti", 0.5058, 0.3484, 0.9507], ["O", 0.1263, 0.124, 0.8416], ["O", 0.4974, 0.471, 0.6049], ["O", 0.2992, 0.9152, 0.6546], ["O", 0.0093, 0.2977, 0.6475], ["Ca", 0.613, 0.1715, 0.9272], ["Ca", 0.5124, 0.479, 0.6776], ["O", 0.9492, 0.7113, 0.7001], ["Ti", 0.164, 0.4239, 0.6707], ["O", 0.4895, 0.3275, 0.6454], ["Ca", 0.8361, 0.9591, 0.7643], ["O", 0.1789, 0.4177, 0.7523], ["O", 0.8975, 0.0318, 0.8858], ["Ti", 0.5227, 0.8632, 0.9413], ["O", 0.4028, 0.7508, 0.9147], ["O", 0.9903, 0.4837, 0.6071], ["O", 0.1055, 0.4554, 0.9201], ["O", 0.8633, 0.1993, 0.9598], ["O", 0.0098, 0.009, 0.9605], ["O", 0.3511, 0.6859, 0.7793], ["Ca", 0.5125, 0.1329, 0.6369], ["O", 0.2084, 0.4355, 0.8085], ["Ti", 0.7273, 0.3253, 0.8548], ["Ti", 0.6413, 0.6724, 0.7338], ["Ti", 0.3403, 0.8856, 0.8807], ["O", 0.0431, 0.3167, 0.8636], ["O", 0.1705, 0.7318, 0.8877]]}, "structure_after_r2scan": {"lattice_angstrom": [[9.567, 5.524, 0.0], [-9.567, 5.524, 0.0], [0.0, 0.0, 49.468]], "sites_fractional": [["Ga", 0.9997, 0.4963, 0.5678], ["Ga", 0.1617, 0.8285, 0.5678], ["Ga", 0.0026, 0.9988, 0.5674], ["Ga", 0.1691, 0.3284, 0.5673], ["Ga", 0.3331, 0.6649, 0.5662], ["Ga", 0.3359, 0.1648, 0.5687], ["Ga", 0.5005, 0.4986, 0.5668], ["Ga", 0.6677, 0.8307, 0.5646], ["Ga", 0.5002, 0.9978, 0.5684], ["Ga", 0.6685, 0.3334, 0.5671], ["Ga", 0.8312, 0.6611, 0.5655], ["Ga", 0.8353, 0.1636, 0.5681], ["N", 0.1651, 0.6624, 0.5544], ["N", 0.3336, 0.9967, 0.5553], ["N", 0.1695, 0.1623, 0.554], ["N", 0.3336, 0.4982, 0.5544], ["N", 0.5002, 0.8332, 0.5538], ["N", 0.5009, 0.3313, 0.5542], ["N", 0.6646, 0.6633, 0.5529], ["N", 0.8357, 0.9998, 0.5543], ["N", 0.6681, 0.1645, 0.5554], ["N", 0.8357, 0.4963, 0.5536], ["N", 0.9966, 0.8306, 0.5539], ["N", 0.0019, 0.3303, 0.5549], ["Ga", 0.166, 0.6661, 0.515], ["Ga", 0.3335, 0.9999, 0.5155], ["Ga", 0.1674, 0.1659, 0.5149], ["Ga", 0.3334, 0.4996, 0.5148], ["Ga", 0.4997, 0.8339, 0.5145], ["Ga", 0.4998, 0.3327, 0.515], ["Ga", 0.6661, 0.6658, 0.5141], ["Ga", 0.8345, 0.0008, 0.5147], ["Ga", 0.6668, 0.1662, 0.5154], ["Ga", 0.8339, 0.4993, 0.5145], ["Ga", 0.9997, 0.8334, 0.5148], ["Ga", 0.0004, 0.3332, 0.5152], ["N", 0.0, 0.5, 0.5018], ["N", 0.1667, 0.8333, 0.5018], ["N", 0.0, 0.0, 0.5018], ["N", 0.1667, 0.3333, 0.5018], ["N", 0.3333, 0.6667, 0.5018], ["N", 0.3333, 0.1667, 0.5018], ["N", 0.5, 0.5, 0.5018], ["N", 0.6667, 0.8333, 0.5018], ["N", 0.5, 0.0, 0.5018], ["N", 0.6667, 0.3333, 0.5018], ["N", 0.8333, 0.6667, 0.5018], ["N", 0.8333, 0.1667, 0.5018], ["Ga", 0.0, 0.5, 0.4622], ["Ga", 0.1667, 0.8333, 0.4622], ["Ga", 0.0, 0.0, 0.4622], ["Ga", 0.1667, 0.3333, 0.4622], ["Ga", 0.3333, 0.6667, 0.4622], ["Ga", 0.3333, 0.1667, 0.4622], ["Ga", 0.5, 0.5, 0.4622], ["Ga", 0.6667, 0.8333, 0.4622], ["Ga", 0.5, 0.0, 0.4622], ["Ga", 0.6667, 0.3333, 0.4622], ["Ga", 0.8333, 0.6667, 0.4622], ["Ga", 0.8333, 0.1667, 0.4622], ["N", 0.1667, 0.6667, 0.4492], ["N", 0.3333, 1.0, 0.4492], ["N", 0.1667, 0.1667, 0.4492], ["N", 0.3333, 0.5, 0.4492], ["N", 0.5, 0.8333, 0.4492], ["N", 0.5, 0.3333, 0.4492], ["N", 0.6667, 0.6667, 0.4492], ["N", 0.8333, 1.0, 0.4492], ["N", 0.6667, 0.1667, 0.4492], ["N", 0.8333, 0.5, 0.4492], ["N", 0.0, 0.8333, 0.4492], ["N", 1.0, 0.3333, 0.4492], ["Ga", 0.1667, 0.6667, 0.4097], ["Ga", 0.3333, 1.0, 0.4097], ["Ga", 0.1667, 0.1667, 0.4097], ["Ga", 0.3333, 0.5, 0.4097], ["Ga", 0.5, 0.8333, 0.4097], ["Ga", 0.5, 0.3333, 0.4097], ["Ga", 0.6667, 0.6667, 0.4097], ["Ga", 0.8333, 1.0, 0.4097], ["Ga", 0.6667, 0.1667, 0.4097], ["Ga", 0.8333, 0.5, 0.4097], ["Ga", 0.0, 0.8333, 0.4097], ["Ga", 1.0, 0.3333, 0.4097], ["N", 0.0, 0.5, 0.3967], ["N", 0.1667, 0.8333, 0.3967], ["N", 0.0, 0.0, 0.3967], ["N", 0.1667, 0.3333, 0.3967], ["N", 0.3333, 0.6667, 0.3967], ["N", 0.3333, 0.1667, 0.3967], ["N", 0.5, 0.5, 0.3967], ["N", 0.6667, 0.8333, 0.3967], ["N", 0.5, 0.0, 0.3967], ["N", 0.6667, 0.3333, 0.3967], ["N", 0.8333, 0.6667, 0.3967], ["N", 0.8333, 0.1667, 0.3967], ["Ga", 0.0, 0.5, 0.3572], ["Ga", 0.1667, 0.8333, 0.3572], ["Ga", 0.0, 0.0, 0.3572], ["Ga", 0.1667, 0.3333, 0.3572], ["Ga", 0.3333, 0.6667, 0.3572], ["Ga", 0.3333, 0.1667, 0.3572], ["Ga", 0.5, 0.5, 0.3572], ["Ga", 0.6667, 0.8333, 0.3572], ["Ga", 0.5, 0.0, 0.3572], ["Ga", 0.6667, 0.3333, 0.3572], ["Ga", 0.8333, 0.6667, 0.3572], ["Ga", 0.8333, 0.1667, 0.3572], ["N", 0.1667, 0.6667, 0.3442], ["N", 0.3333, 1.0, 0.3442], ["N", 0.1667, 0.1667, 0.3442], ["N", 0.3333, 0.5, 0.3442], ["N", 0.5, 0.8333, 0.3442], ["N", 0.5, 0.3333, 0.3442], ["N", 0.6667, 0.6667, 0.3442], ["N", 0.8333, 1.0, 0.3442], ["N", 0.6667, 0.1667, 0.3442], ["N", 0.8333, 0.5, 0.3442], ["N", 0.0, 0.8333, 0.3442], ["N", 1.0, 0.3333, 0.3442], ["H", 0.3333, 1.0, 0.3236], ["H", 0.1667, 0.1667, 0.3236], ["H", 0.3333, 0.5, 0.3236], ["H", 0.5, 0.8333, 0.3236], ["H", 0.6667, 0.6667, 0.3236], ["H", 0.6667, 0.1667, 0.3236], ["H", 0.8333, 0.5, 0.3236], ["H", 0.0, 0.8333, 0.3236], ["H", 1.0, 0.3333, 0.3236], ["Ga", 0.0035, 0.5062, 0.0021], ["Ga", 0.1671, 0.8362, 0.9977], ["Ga", 0.9997, 0.002, 0.9973], ["Ga", 0.1694, 0.336, 0.0016], ["Ga", 0.3346, 0.6703, 0.9999], ["Ga", 0.3331, 0.1679, 0.0015], ["Ga", 0.4975, 0.5037, 0.0001], ["Ga", 0.6645, 0.8367, 0.998], ["Ga", 0.4975, 0.9991, 0.999], ["Ga", 0.6662, 0.3332, 0.9999], ["Ga", 0.835, 0.6707, 0.0063], ["Ga", 0.8337, 0.1683, 0.9982], ["N", 0.1689, 0.6723, 0.0134], ["N", 0.3334, 0.0012, 0.0129], ["N", 0.1653, 0.1671, 0.013], ["N", 0.3345, 0.5037, 0.0137], ["N", 0.5016, 0.8361, 0.0133], ["N", 0.5019, 0.3382, 0.0132], ["N", 0.6663, 0.6703, 0.0122], ["N", 0.8325, 0.0017, 0.0116], ["N", 0.6674, 0.1675, 0.012], ["N", 0.8321, 0.5012, 0.0131], ["N", 0.0012, 0.8373, 0.013], ["N", 0.9988, 0.3344, 0.0132], ["Ga", 0.1681, 0.6685, 0.0523], ["Ga", 0.3336, 0.9996, 0.0521], ["Ga", 0.166, 0.1663, 0.0523], ["Ga", 0.3333, 0.5009, 0.0527], ["Ga", 0.5003, 0.834, 0.0521], ["Ga", 0.5001, 0.3339, 0.0524], ["Ga", 0.6648, 0.6676, 0.0527], ["Ga", 0.8333, 0.0004, 0.0513], ["Ga", 0.6667, 0.1658, 0.0518], ["Ga", 0.8329, 0.4986, 0.0532], ["Ga", 0.0028, 0.8363, 0.0526], ["Ga", 0.9993, 0.3324, 0.0525], ["N", 0.0, 0.5, 0.0654], ["N", 0.1667, 0.8333, 0.0654], ["N", 0.0, 0.0, 0.0654], ["N", 0.1667, 0.3333, 0.0654], ["N", 0.3333, 0.6667, 0.0654], ["N", 0.3333, 0.1667, 0.0654], ["N", 0.5, 0.5, 0.0654], ["N", 0.6667, 0.8333, 0.0654], ["N", 0.5, 0.0, 0.0654], ["N", 0.6667, 0.3333, 0.0654], ["N", 0.8333, 0.6667, 0.0654], ["N", 0.8333, 0.1667, 0.0654], ["Ga", 0.0, 0.5, 0.105], ["Ga", 0.1667, 0.8333, 0.105], ["Ga", 0.0, 0.0, 0.105], ["Ga", 0.1667, 0.3333, 0.105], ["Ga", 0.3333, 0.6667, 0.105], ["Ga", 0.3333, 0.1667, 0.105], ["Ga", 0.5, 0.5, 0.105], ["Ga", 0.6667, 0.8333, 0.105], ["Ga", 0.5, 0.0, 0.105], ["Ga", 0.6667, 0.3333, 0.105], ["Ga", 0.8333, 0.6667, 0.105], ["Ga", 0.8333, 0.1667, 0.105], ["N", 0.1667, 0.6667, 0.1179], ["N", 0.3333, 1.0, 0.1179], ["N", 0.1667, 0.1667, 0.1179], ["N", 0.3333, 0.5, 0.1179], ["N", 0.5, 0.8333, 0.1179], ["N", 0.5, 0.3333, 0.1179], ["N", 0.6667, 0.6667, 0.1179], ["N", 0.8333, 1.0, 0.1179], ["N", 0.6667, 0.1667, 0.1179], ["N", 0.8333, 0.5, 0.1179], ["N", 0.0, 0.8333, 0.1179], ["N", 1.0, 0.3333, 0.1179], ["Ga", 0.1667, 0.6667, 0.1575], ["Ga", 0.3333, 1.0, 0.1575], ["Ga", 0.1667, 0.1667, 0.1575], ["Ga", 0.3333, 0.5, 0.1575], ["Ga", 0.5, 0.8333, 0.1575], ["Ga", 0.5, 0.3333, 0.1575], ["Ga", 0.6667, 0.6667, 0.1575], ["Ga", 0.8333, 1.0, 0.1575], ["Ga", 0.6667, 0.1667, 0.1575], ["Ga", 0.8333, 0.5, 0.1575], ["Ga", 0.0, 0.8333, 0.1575], ["Ga", 1.0, 0.3333, 0.1575], ["N", 0.0, 0.5, 0.1704], ["N", 0.1667, 0.8333, 0.1704], ["N", 0.0, 0.0, 0.1704], ["N", 0.1667, 0.3333, 0.1704], ["N", 0.3333, 0.6667, 0.1704], ["N", 0.3333, 0.1667, 0.1704], ["N", 0.5, 0.5, 0.1704], ["N", 0.6667, 0.8333, 0.1704], ["N", 0.5, 0.0, 0.1704], ["N", 0.6667, 0.3333, 0.1704], ["N", 0.8333, 0.6667, 0.1704], ["N", 0.8333, 0.1667, 0.1704], ["Ga", 0.0, 0.5, 0.21], ["Ga", 0.1667, 0.8333, 0.21], ["Ga", 0.0, 0.0, 0.21], ["Ga", 0.1667, 0.3333, 0.21], ["Ga", 0.3333, 0.6667, 0.21], ["Ga", 0.3333, 0.1667, 0.21], ["Ga", 0.5, 0.5, 0.21], ["Ga", 0.6667, 0.8333, 0.21], ["Ga", 0.5, 0.0, 0.21], ["Ga", 0.6667, 0.3333, 0.21], ["Ga", 0.8333, 0.6667, 0.21], ["Ga", 0.8333, 0.1667, 0.21], ["N", 0.1667, 0.6667, 0.2229], ["N", 0.3333, 1.0, 0.2229], ["N", 0.1667, 0.1667, 0.2229], ["N", 0.3333, 0.5, 0.2229], ["N", 0.5, 0.8333, 0.2229], ["N", 0.5, 0.3333, 0.2229], ["N", 0.6667, 0.6667, 0.2229], ["N", 0.8333, 1.0, 0.2229], ["N", 0.6667, 0.1667, 0.2229], ["N", 0.8333, 0.5, 0.2229], ["N", 0.0, 0.8333, 0.2229], ["N", 1.0, 0.3333, 0.2229], ["H", 0.3333, 1.0, 0.2436], ["H", 0.1667, 0.1667, 0.2436], ["H", 0.3333, 0.5, 0.2436], ["H", 0.5, 0.8333, 0.2436], ["H", 0.6667, 0.6667, 0.2436], ["H", 0.6667, 0.1667, 0.2436], ["H", 0.8333, 0.5, 0.2436], ["H", 0.0, 0.8333, 0.2436], ["H", 1.0, 0.3333, 0.2436], ["O", 0.0914, 0.0193, 0.703], ["Ti", 0.338, 0.51, 0.7916], ["Ca", 0.4963, 0.3289, 0.7548], ["Ca", 0.9543, 0.3277, 0.8218], ["O", 0.3472, 0.1867, 0.9644], ["O", 0.3478, 0.6855, 0.6037], ["O", 0.6144, 0.2988, 0.7915], ["O", 0.1133, 0.5538, 0.6709], ["Ti", 0.6513, 0.4837, 0.6226], ["Ca", 0.8405, 0.9966, 0.9343], ["O", 0.6785, 0.3419, 0.6047], ["O", 0.9385, 0.8899, 0.8028], ["O", 0.8506, 0.2046, 0.7829], ["O", 0.7744, 0.325, 0.6524], ["Ti", 0.0117, 0.1319, 0.6319], ["Ti", 0.6659, 0.1711, 0.7825], ["O", 0.0058, 0.506, 0.965], ["O", 0.2964, 0.8045, 0.7248], ["Ti", 0.0518, 0.1609, 0.8769], ["O", 0.2706, 0.9635, 0.8591], ["Ca", 0.349, 0.1761, 0.8814], ["O", 0.0311, 0.7431, 0.7602], ["Ca", 0.1817, 0.1937, 0.8044], ["O", 0.1691, 0.3599, 0.9647], ["O", 0.652, 0.8333, 0.9607], ["O", 0.8513, 0.1696, 0.6063], ["Ti", 0.2848, 0.4396, 0.7291], ["O", 0.6171, 0.7382, 0.7091], ["O", 0.3712, 0.005, 0.9082], ["O", 0.1853, 0.3053, 0.6034], ["O", 0.6381, 0.1481, 0.7468], ["O", 0.2109, 0.9741, 0.8018], ["O", 0.108, 0.3024, 0.7021], ["Ca", 0.1687, 0.6722, 0.629], ["O", 0.328, 0.5455, 0.6976], ["Ti", 0.0658, 0.9066, 0.7787], ["O", 0.788, 0.6288, 0.6013], ["Ca", 0.3544, 0.756, 0.6851], ["Ca", 0.4802, 0.8952, 0.7523], ["O", 0.6793, 0.5403, 0.7426], ["Ca", 0.6972, 0.0339, 0.8742], ["O", 0.1343, 0.811, 0.6035], ["Ca", 0.8177, 0.8073, 0.627], ["O", 0.5118, 0.9875, 0.6067], ["O", 0.5158, 0.7834, 0.6525], ["O", 0.1554, 0.8392, 0.9618], ["Ca", 0.1915, 0.9811, 0.6309], ["O", 0.0954, 0.07, 0.7617], ["Ca", 0.156, 0.6334, 0.7541], ["O", 0.4369, 0.5449, 0.7515], ["O", 0.5277, 0.9963, 0.7933], ["O", 0.7347, 0.2608, 0.8893], ["Ca", 0.068, 0.8987, 0.8412], ["O", 0.6234, 0.8184, 0.7669], ["O", 0.1813, 0.1709, 0.6465], ["Ca", 0.333, 0.5178, 0.9333], ["Ca", 0.0025, 0.4755, 0.8818], ["Ca", 0.8508, 0.8946, 0.6992], ["O", 0.8348, 0.8025, 0.7446], ["Ca", 0.8835, 0.5131, 0.6818], ["O", 0.3507, 0.1686, 0.6062], ["Ca", 0.4963, 0.7996, 0.8149], ["O", 0.8633, 0.4576, 0.8453], ["O", 0.652, 0.3334, 0.9626], ["O", 0.1717, 0.1839, 0.9044], ["O", 0.4775, 0.5915, 0.8166], ["O", 0.3469, 0.6811, 0.9634], ["Ca", 0.5631, 0.4424, 0.8171], ["Ca", 0.1764, 0.6913, 0.936], ["Ca", 0.1617, 0.8664, 0.7016], ["O", 0.9129, 0.5004, 0.7287], ["O", 0.7226, 0.6022, 0.6522], ["Ca", 0.185, 0.0244, 0.9378], ["O", 0.526, 0.2815, 0.8496], ["Ti", 0.8728, 0.6456, 0.7361], ["O", 0.6582, 0.8234, 0.602], ["O", 0.4932, 0.3188, 0.9161], ["O", 0.8996, 0.9956, 0.6542], ["Ti", 0.0986, 0.1439, 0.725], ["O", 0.6415, 0.984, 0.9183], ["O", 0.9101, 0.0872, 0.7283], ["O", 0.2998, 0.2803, 0.729], ["O", 0.4676, 0.8902, 0.8573], ["O", 0.7071, 0.1681, 0.8358], ["O", 0.9987, 0.999, 0.605], ["Ti", 0.89, 0.3252, 0.6266], ["Ti", 0.0176, 0.361, 0.951], ["Ti", 0.3289, 0.3219, 0.6267], ["O", 0.4908, 0.4975, 0.9623], ["Ti", 0.5112, 0.8241, 0.6181], ["O", 0.3115, 0.4513, 0.6496], ["Ca", 0.4312, 0.0584, 0.8264], ["O", 0.3832, 0.3531, 0.7897], ["O", 0.496, 0.9881, 0.962], ["Ca", 0.9013, 0.2852, 0.7378], ["Ti", 0.4993, 0.3435, 0.9506], ["O", 0.1344, 0.1203, 0.8487], ["O", 0.4973, 0.4814, 0.6044], ["O", 0.2549, 0.8653, 0.6609], ["O", 0.0156, 0.299, 0.6473], ["Ca", 0.5995, 0.1603, 0.9274], ["Ca", 0.5213, 0.5795, 0.672], ["O", 0.9214, 0.7141, 0.7016], ["Ti", 0.1671, 0.4212, 0.6731], ["O", 0.4964, 0.3486, 0.6458], ["Ca", 0.8453, 0.9874, 0.7703], ["O", 0.1454, 0.4232, 0.7499], ["O", 0.8852, 0.011, 0.8866], ["Ti", 0.5126, 0.8539, 0.9419], ["O", 0.3924, 0.7432, 0.9148], ["O", 0.9926, 0.4821, 0.6059], ["O", 0.0945, 0.4427, 0.9198], ["O", 0.8568, 0.1909, 0.9601], ["O", 0.9999, 0.9993, 0.9612], ["O", 0.3266, 0.6742, 0.7846], ["Ca", 0.5407, 0.1729, 0.6335], ["O", 0.1727, 0.3923, 0.8076], ["Ti", 0.7037, 0.3029, 0.8556], ["Ti", 0.6331, 0.6948, 0.7433], ["Ti", 0.3262, 0.8681, 0.8823], ["O", 0.0157, 0.2952, 0.8643], ["O", 0.1526, 0.7136, 0.889]]}, "definitions": "The barrier for holes is the channel's valence edge less the insulator's, and that for electrons is the insulator's conduction edge less the channel's. By our own rule, the glass's valence edge passes over one filled level for every 20 anions, which in oxides usually puts it 0.2 to 0.7 eV under the highest, and with nitrogen can put it further. Its conduction edge passes over up to as many empty levels that are spread over fewer than ten atoms.", "run_times": ["r²SCAN and HSE06 on the channel's crystal (4 atoms): 11 s on 16 vCPUs (Intel Xeon).", "melt, quench and vibrations of the glass with PET-MAD, 6 runs (108 atoms): 1,828 to 1,943 s each on 4 vCPUs (AMD EPYC).", "r²SCAN relaxation of the glass in the DFT code, 6 runs (108 atoms): 170 to 753 s each on 16 vCPUs (AMD EPYC, Intel Xeon).", "levels of the glass in the DFT code, once with HSE06 and twice with dielectric-dependent PBE0, 6 runs (108 atoms): 351 to 775 s each on 16 vCPUs (AMD EPYC, Intel Xeon).", "melt and quench of the insulator on the channel with PET-MAD, 10 runs (290 atoms): 640 to 1,522 s each on 16 vCPUs (AMD EPYC, Intel Xeon).", "r²SCAN relaxation of the stack in the DFT code, 10 runs (380 atoms): 439 to 1,402 s each on 16 vCPUs (Intel Xeon)."]}